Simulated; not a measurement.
{"formula": "CsTl2PbBr5", "space_group": "Immm", "property": "relaxed structure and formation energy", "method": {"name": "r²SCAN+rVV10", "program": "dft"}, "notes": ["A learned potential took the relaxation's first steps, and DFT finished it. No distortion of lower symmetry was looked for, except any that an order of spins or orbitals brings, so the crystal may be unstable against one.", "The values with spin–orbit coupling rest on a further run, with no atom moved. All the others leave it out. In our tests on four compounds of Pb, formation energies lay 0.12 eV per atom below measured enthalpies on average without the coupling, and 0.03 below with it.", "The hull is built from a list of measured and predicted phases of these elements, in the same method. Most of those were relaxed by a learned potential and then loosely by DFT, which in a few left the potential's cell as it was.", "Without spin–orbit coupling, which lowers free atoms of Tl, Pb, Bi and Po, the cohesive energy is too high.", "A label such as Br1 counts that element's sites, in the structure's order.", "The formation energy is relative to bcc Cs, hcp Tl, fcc Pb and solid Br₂.", "Our list of phases has no other structure of this formula, so none was compared.", "Without spin–orbit coupling, the gap in r²SCAN+rVV10 of a halide of Tl or Pb is typically about 10% too narrow.", "With spin–orbit coupling a gap in r²SCAN+rVV10 is usually too narrow, so it needn't be nearer the real one than the gap without."], "values": {"formation_energy_eV_per_atom": -1.175, "energy_above_hull_meV_per_atom": 78, "cohesive_energy_eV_per_atom": 2.95, "band_gap_eV": 2.73, "gap_is_direct": true, "least_direct_gap_eV": 2.73, "density_g_per_cm3": 5.28, "volume_Å3_per_atom": 40.15, "magnetic_order": "none", "formation_energy_with_spin_orbit_eV_per_atom": -1.106, "band_gap_with_spin_orbit_eV": 2.03, "least_direct_gap_with_spin_orbit_eV": 2.03, "dimensions_of_bonding": 3, "is_polar": false, "nearest_neighbours_Å": {"Pb–Br": 2.85, "Tl–Br": 3.15, "Cs–Br": 3.96}, "neighbours": {"Cs": "10 Br (2 at 3.96 and 8 at 4.10 Å)", "Tl": "7 Br (2 at 3.15, 1 at 3.32 and 4 at 3.66 Å)", "Pb": "6 Br (2 at 2.85 and 4 at 2.99 Å) [PbBr₆ octahedron, angles 85 to 95°]", "Br1": "2 Pb at 2.85 Å (180° apart), 2 Tl at 3.32 Å and 2 Cs at 3.96 Å", "Br2": "1 Pb at 2.99 Å, 3 Tl (1 at 3.15 and 2 at 3.66 Å) and 2 Cs at 4.10 Å"}, "lowest_mixture_of_other_formulas": [{"formula": "CsPbBr3", "space_group": "Pnma", "share_of_atoms": 0.556, "formation_energy_eV_per_atom": -1.491, "structure_is_from": "the Materials Project"}, {"formula": "TlBr", "space_group": "Pm-3m", "share_of_atoms": 0.444, "formation_energy_eV_per_atom": -0.954, "structure_is_from": "the Materials Project"}], "energy_above_that_mixture_meV_per_atom": 78}, "structure": {"cell": {"a": 5.7, "b": 7.918, "c": 16.012}, "sites": [["Cs", "2a", 0, 0, 0], ["Tl", "4j", 0.5, 0, 0.2926], ["Pb", "2c", 0.5, 0.5, 0], ["Br", "2d", 0.5, 0, 0.5], ["Br", "8l", 0, 0.2543, 0.3622]], "relaxed_in": "r²SCAN+rVV10", "before_relaxation": {"source": "a calculated one from the Alexandria database", "space_group": "Immm", "cell": {"a": 5.833, "b": 8.18, "c": 16.216}, "sites": [["Cs", "2a", 0, 0, 0], ["Tl", "4j", 0.5, 0, 0.2894], ["Pb", "2c", 0.5, 0.5, 0], ["Br", "2d", 0.5, 0, 0.5], ["Br", "8l", 0, 0.2518, 0.3631]]}}, "notes_on_the_results": {"notes": ["Through its 7 Br, Tl shares faces with 2 Pb, edges with 6 Tl, and corners with 1 Tl and 2 Pb. Through its 6 Br, Pb shares faces with 4 Tl, and corners with 4 Tl and 2 Pb (Pb–Br–Pb 180°). That count leaves out Cs.", "No moments survive from a start with parallel spins.", "The band gap is direct, at the zone-boundary point k = (0.5, 0, 0.5). Here k is in the reciprocal axes of the conventional cell."], "on_the_method": {"known_error": "On compounds with a large volume per atom in our tests, it missed measured formation enthalpies by 0.06 eV per atom and volumes by 1.7% on average. Its competing phases and elements may have used any of our builds. Put on one zero, their energies agreed within 0.13 meV per atom in nine of ten, but about one magnetic run in fifty ended in another state."}}, "run_times": {"relaxation_and_ground_state": ["The learned potential PET-MAD, first guess at the structure, which DFT may not use (9 atoms): 13 s on 4 vCPUs (AMD EPYC).", "r²SCAN+rVV10 single point, 2 runs (9 atoms): 7 s (16 k-points) and 13 s (24 k-points, spin-polarised) on 4 vCPUs (Intel Xeon).", "r²SCAN+rVV10 relaxation (9 atoms, 24 k-points, 5 steps): 18 s on 4 vCPUs (Intel Xeon).", "r²SCAN+rVV10 relaxation (9 atoms, 120 k-points, 2 steps): 11 s on 16 vCPUs (Intel Xeon).", "r²SCAN+rVV10 single point with band energies (9 atoms, 24 k-points, bands at 48 k-points): 9 s on 16 vCPUs (Intel Xeon).", "r²SCAN+rVV10 single point with band energies, 2 runs (9 atoms, 24 k-points): 12 s (bands at 22 k-points) and 12 s (bands at 15 k-points) on 4 vCPUs (Intel Xeon).", "r²SCAN+rVV10+SOC single point with band energies, 2 runs (9 atoms, 16 k-points): 8 s (bands at 9 k-points) and 18 s (with a search for the band edges over many further k-points) on 16 vCPUs (Intel Xeon).", "Together these used 17 vCPU-minutes."]}}